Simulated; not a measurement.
{"formula": "LaTaON2", "space_group": "Fmmm", "property": "vacancy", "of": {"defect": "Ta vacancy", "charge": 0}, "method": {"name": "r²SCAN supercell, relaxed in a fixed cell", "program": "dft", "known_error": "In 25 pure metals the vacancy's energy was 0.3 eV from the measured one on average and up to 1.1 eV off, and five vacancies other than O's in compounds with a gap were 0.2 to 1.1 eV too low; no alloy or metallic compound was checked, and of magnetic compounds only two oxides, whose O vacancies were 0.3 and 0.9 eV too high."}, "notes": ["Only the neutral defect was calculated, though in a crystal with a gap a charged one may cost less.", "The values leave out spin–orbit coupling."], "caution": "Some of these results are doubtful; see the notes after them.", "structure": {"cell": {"a": 7.911, "b": 8.031, "c": 8.268}, "sites": [["La", "8i", 0, 0, 0.2459], ["Ta", "8e", 0.25, 0.25, 0], ["O", "8h", 0, 0.3103, 0], ["N", "8f", 0.25, 0.25, 0.25], ["N", "8g", 0.1901, 0, 0]], "relaxed_in": "r²SCAN", "starting_structure": "a calculated one from the Materials Project"}, "values": {"formation_energy_with_its_atom_put_in_its_element_eV": null, "element_as": null, "change_of_net_moment_muB": null}, "ground_state": {"method": "r²SCAN", "program": "dft", "energy_above_hull_meV_per_atom": 50, "magnetic_order": "none"}, "notes_on_the_results": {"notes": ["Those differ slightly, which adds to the error of any difference between the runs, and can by itself fail a check.", "Its energy isn't settled. The crystal itself has a lower form, into which the defect lets it relax. With the atom put back, the supercell of 80 atoms relaxes to 4 meV per atom under the crystal, or 0.32 eV in all. There O has moved furthest, by 0.29 Å, and to within 0.1 Å the space group is Cm. In a supercell of 80 atoms that repeats every 11.3 Å, the calculation gave 7.85 eV for the vacancy, against bcc Ta (space group Im-3m). The vacancy is set against the supercell relaxed without it, which lies 0.32 eV under the undistorted crystal. The cell's net moment changed by 1.00 μB. A lone vacancy's energy in this crystal may be very different, so nothing here counts as a value. A learned potential (PET-OMat) finds the crystal itself ready to distort, as DFT does, so DFT started from the undistorted crystal. There was no general search for other minima, and one may be lower. Nine further starting structures for DFT had a new bond or two between the vacancy's anions, or one anion moved into the empty site. One of the first kind gave the lowest form, though those anions moved apart again. Its lead over the other forms may include the crystal's own gain.", "The remaining notes are on the crystal's structure and ground state.", "The crystal's relaxation began in space group C2/m with 10 atoms in the primitive cell, and ended within 0.03 Å of the higher symmetry of space group Fmmm.", "The crystal lies 50 meV per atom above another structure of this formula, one from OQMD in space group P1.", "At its size, the gap in r²SCAN is typically 20 to 40% too narrow, by our tests, and can be under half the real one."]}, "run_times": {"this_property": ["The learned potential PET-OMat, relaxations of a supercell with a vacancy (79 atoms, 1 defect position): 71 s on 16 vCPUs (Intel Xeon).", "r²SCAN relaxation in a fixed cell, 19 runs (8 k-points): from 46 s (79 atoms, 10 steps) to 2.9 min (79 atoms, 27 steps) on 16 vCPUs (AMD EPYC), summing to 31 min.", "r²SCAN single point, 22 runs: from 35 s (79 atoms, 8 k-points, spin-polarised) to 79 s (79 atoms, 16 k-points, spin-polarised) on 16 vCPUs (AMD EPYC), summing to 18 min.", "r²SCAN single point, 2 runs (10 atoms): 7 s (64 k-points) and 9 s (128 k-points) on 4 vCPUs (AMD EPYC).", "r²SCAN relaxation in a fixed cell (79 atoms, 8 k-points, spin-polarised, 29 steps): 46 min on 16 vCPUs (AMD EPYC).", "Together these used 26 vCPU-hours.", "Its runs, timed or not, include those on the perfect crystal, but not any shared ones behind its element's energy."]}}